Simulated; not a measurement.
{"material": "HfW₂ on InAlAs₂(110)", "family": "metallic compounds on III–V and II–VI semiconductors", "design": {"semiconductor": "InAlAs2", "face": "(110)", "contact": "HfW2"}, "name": "HfW₂ on InAlAs₂(110)", "semiconductor": "InAlAs2", "semiconductor_face": "(110)", "contact": "HfW2", "contact_structure": "relaxed from COD 1538989", "contact_space_group": "Fd-3m", "spin": "none, so any magnetic order is left out", "terminating_element": null, "segregated_element": null, "method": "Periodic cells of alternating semiconductor and contact, each with two interfaces and its own orientation of the contact, which takes the strain. The learned potential PET-MAD chose each cell's endings and arrangement. Our DFT code then relaxed all but the semiconductor's middle in r²SCAN (PAW, 480 eV). A barrier joins r²SCAN's Fermi level to the bulk's HSE06 band edges through the electrostatic potential in that middle, with spin–orbit coupling in the valence edge. It and the interface energy are means of the cell's two interfaces. The interface energy is against the bulk semiconductor and the strained contact, whose strain energy is the learned potential's, at the chemical potentials given, which are in the middle of any range that is left free, and against the pure element for any added atoms. That with no reservoir has each cell at the potentials that favour it least, of those that the two crystals allow with the difference between the two mixed elements held as given. A relaxation has settled once its forces are under 0.12 eV/Å and the next step promises under 0.03 eV, or once they are under 0.35 eV/Å and two steps have gained under 0.03 eV.", "check_against_measurements": {"summary": "This method failed its comparison with measurements on such contacts. Against 47 published barriers of cleanly laid contacts on III–V crystals, nearly all pure metals and two on an antimony-covered face, it was 0.30 eV off (root mean square), and 0.19 eV too low on average. The difference between two contacts on one crystal was 0.22 eV off, which is worse than the 0.17 eV of predicting none, though the difference between two semiconductors under one metal did beat that. These compounds, the ordered alloys and interface energies are unchecked. So these values are this method's, and aren't known to be a real contact's.", "properties": {}}, "notes": ["with one cell, the barrier is that of the arrangement found, and another search could give a different one", "arsenic's chemical potential is against its layers as r²SCAN relaxed them, which lie much further apart than in grey arsenic", "every interface is clean and at 0 K; the search lets the outer 3 to 4 Å of each crystal mix, which for a reactive metal can take up most or all of the contact, as that may be only 11 Å thick", "the search is short and can miss the lowest arrangement, and the barriers have no image lowering or band bending", "the k-mesh is shifted to leave out the zone's centre, so states at a band's very edge aren't sampled; a negative barrier means that the Fermi level lies in the band, and its size is rough", "VASP supplied the band edges' small steps from the k-mesh to the true extrema, and the spin–orbit shift", "the two mixed elements' chemical potentials differ as the energies of formation of InAs and AlAs do, or as nearly as the contact allows", "InAlAs₂ is an ordered crystal, which stands for the alloy with equal parts"], "caution": "Some of these results are doubtful; see the notes after them.", "electron_barrier_eV": 0.37, "hole_barrier_eV": 0.99, "hse06_band_gap_eV": 1.36, "interface_energy_J_per_m2": 0.78, "interface_energy_with_no_reservoir_J_per_m2": 1.09, "values_are": "means over the cells", "cells_without_a_result": 0, "barrier_standard_error_eV": 0.14, "barrier_standard_error_is": "from the 0.14 eV by which such a contact's cells usually scatter", "chemical_potentials_against_the_elements_eV": {"In": -0.37, "Al": -0.85, "As": -0.37, "Hf": -0.25, "W": -0.12}, "cells": [{"contact_face": "(110)", "contact_strains_percent": [-4.7, -5.1], "area_angstrom2": 73.6, "formula": "Al18As43Hf22In20W36", "electron_barrier_eV": 0.37, "hole_barrier_eV": 0.99, "interface_energy_J_per_m2": 0.78, "rough_electron_barriers_at_the_semiconductors_upper_and_lower_faces_from_the_field_in_its_middle_eV": [0.28, 0.46], "k_mesh": [4, 4, 1], "largest_force_eV_per_angstrom": 0.079, "relaxation_settled": true, "thickest_mixed_layer_angstrom": 1.4, "contact_atoms": 58, "contact_atoms_over_3.6_angstrom_from_the_semiconductors": 34, "structure_from_the_learned_potential": {"lattice_angstrom": [[4.156, 5.901, 0.0], [-8.311, 5.901, 0.0], [-0.251, 3.016, 41.043]], "species": ["Hf", "W", "W", "W", "Hf", "Hf", "W", "Hf", "W", "W", "W", "W", "Hf", "Hf", "Hf", "W", "Hf", "W", "W", "W", "As", "In", "In", "In", "As", "As", "As", "Hf", "As", "Al", "As", "Al", "Al", "As", "As", "As", "As", "In", "In", "In", "Al", "Al", "Al", "As", "As", "As", "As", "As", "As", "In", "In", "In", "Al", "As", "Al", "As", "Al", "As", "As", "As", "As", "In", "In", "In", "Al", "As", "Al", "As", "Al", "As", "As", "As", "As", "In", "In", "In", "Al", "As", "Al", "As", "Al", "As", "As", "As", "In", "As", "In", "In", "Al", "Al", "As", "As", "Al", "As", "In", "In", "As", "As", "As", "Hf", "As", "As", "As", "W", "W", "W", "W", "Hf", "Hf", "Hf", "Hf", "W", "W", "W", "W", "Hf", "Hf", "Hf", "W", "Hf", "W", "W", "W", "W", "W", "W", "W", "W", "W", "Hf", "Hf", "Hf", "Hf", "W", "W", "W", "W", "W", "W"], "cartesian_positions_angstrom": [[0.682, 8.162, -18.753], [0.158, 5.186, -18.757], [-1.929, 6.677, -18.715], [2.233, 3.678, -18.681], [-0.369, 2.219, -18.693], [-4.526, 5.165, -18.657], [-4.012, 8.123, -18.636], [-3.459, 11.093, -18.634], [2.271, 5.916, -17.372], [-1.907, 4.478, -17.314], [-1.954, 8.913, -17.229], [-6.098, 7.359, -17.152], [-0.349, 6.757, -16.178], [0.642, 3.712, -16.085], [-3.476, 6.562, -16.018], [-1.914, 2.262, -16.013], [-4.537, 9.633, -15.964], [-3.972, 3.664, -15.9], [0.14, 0.712, -15.745], [-6.04, 5.181, -15.661], [1.832, 5.776, -14.794], [-2.11, 8.441, -14.136], [-5.874, 7.785, -14.061], [-1.297, 5.103, -13.903], [-0.443, 2.541, -13.843], [-3.627, 10.764, -13.679], [-4.03, 4.863, -13.552], [1.077, 8.117, -13.411], [-2.043, 7.527, -11.491], [-4.026, 11.759, -11.416], [-6.161, 7.29, -11.456], [-0.231, 5.818, -11.341], [-4.062, 6.038, -11.331], [2.019, 6.908, -11.299], [-0.105, 4.442, -9.328], [-4.066, 4.571, -9.349], [-4.118, 10.483, -9.323], [-6.216, 8.932, -9.398], [-2.126, 2.797, -9.344], [-2.038, 8.948, -9.309], [-0.03, 5.859, -7.271], [-4.138, 5.922, -7.26], [-4.136, 11.829, -7.248], [-6.217, 7.284, -7.326], [-2.058, 7.268, -7.297], [2.051, 7.191, -7.232], [-4.156, 4.554, -5.194], [-4.156, 10.455, -5.194], [0.0, 4.554, -5.194], [-2.078, 8.852, -5.194], [2.078, 2.951, -5.194], [-2.078, 2.951, -5.194], [-4.156, 5.901, -3.117], [-2.078, 7.249, -3.117], [4.156, 5.901, -3.117], [-6.233, 7.249, -3.117], [0.0, 5.901, -3.117], [2.078, 7.249, -3.117], [-4.156, 4.554, -1.039], [-4.156, 10.455, -1.039], [0.0, 4.554, -1.039], [-2.078, 8.852, -1.039], [2.078, 2.951, -1.039], [-2.078, 2.951, -1.039], [-4.156, 5.901, 1.039], [-2.078, 7.249, 1.039], [4.156, 5.901, 1.039], [-6.233, 7.249, 1.039], [0.0, 5.901, 1.039], [2.078, 7.249, 1.039], [-4.156, 4.554, 3.117], [-4.156, 10.455, 3.117], [0.0, 4.554, 3.117], [-2.078, 8.852, 3.117], [-6.233, 8.852, 3.117], [-2.078, 2.951, 3.117], [-4.156, 5.901, 5.194], [-2.078, 7.249, 5.194], [4.156, 5.901, 5.194], [-6.233, 7.249, 5.194], [0.0, 5.901, 5.194], [2.078, 7.249, 5.194], [-4.168, 10.319, 7.135], [-4.115, 4.567, 7.327], [-2.013, 8.876, 7.182], [-0.033, 4.659, 7.388], [-6.332, 8.883, 7.268], [-2.036, 2.924, 7.321], [-4.088, 11.624, 9.15], [-4.139, 6.001, 9.36], [-6.356, 7.221, 9.336], [-2.097, 7.404, 9.327], [0.036, 6.124, 9.446], [2.262, 7.223, 9.42], [-2.798, 9.488, 10.773], [-0.155, 2.371, 11.237], [-0.459, 5.125, 11.662], [-4.053, 5.011, 11.695], [-4.896, 8.315, 11.907], [-6.418, 6.152, 12.043], [2.224, 4.822, 12.908], [-1.899, 7.682, 12.897], [-2.384, 2.628, 12.936], [-2.184, 5.202, 13.655], [-4.214, 6.728, 13.857], [-0.096, 3.758, 13.93], [-6.35, 8.259, 13.997], [-4.742, 3.782, 14.046], [-3.692, 9.67, 14.089], [0.379, 6.646, 14.109], [-0.574, 0.866, 14.134], [-6.319, 5.97, 15.273], [-2.198, 7.409, 15.42], [-2.164, 3.068, 15.45], [1.983, 4.513, 15.457], [-3.736, 5.247, 16.733], [-4.776, 8.176, 16.75], [-0.626, 5.234, 16.766], [-2.162, 9.687, 16.755], [0.436, 2.301, 16.794], [-0.1, 8.189, 16.777], [-4.224, 11.16, 16.791], [1.99, 6.72, 16.818], [1.987, 4.504, 18.208], [-2.179, 7.46, 18.161], [-2.172, 3.036, 18.192], [-6.321, 5.99, 18.159], [-0.083, 3.771, 19.584], [-4.259, 6.722, 19.551], [-0.609, 0.807, 19.593], [-4.781, 3.775, 19.541], [-3.728, 9.686, 19.57], [0.428, 6.719, 19.566], [-2.17, 5.252, 19.55], [-6.325, 8.194, 19.587], [-2.165, 3.028, 20.927], [-6.334, 5.997, 20.978], [-2.178, 7.466, 20.924], [1.984, 4.498, 21.01]]}, "structure_relaxed_in_r2scan": {"lattice_angstrom": [[4.156, 5.901, 0.0], [-8.311, 5.901, 0.0], [-0.25, 3.059, 41.133]], "species": ["Hf", "W", "W", "W", "Hf", "Hf", "W", "Hf", "W", "W", "W", "W", "Hf", "Hf", "Hf", "W", "Hf", "W", "W", "W", "As", "In", "In", "In", "As", "As", "As", "Hf", "As", "Al", "As", "Al", "Al", "As", "As", "As", "As", "In", "In", "In", "Al", "Al", "Al", "As", "As", "As", "As", "As", "As", "In", "In", "In", "Al", "As", "Al", "As", "Al", "As", "As", "As", "As", "In", "In", "In", "Al", "As", "Al", "As", "Al", "As", "As", "As", "As", "In", "In", "In", "Al", "As", "Al", "As", "Al", "As", "As", "As", "In", "As", "In", "In", "Al", "Al", "As", "As", "Al", "As", "In", "In", "As", "As", "As", "Hf", "As", "As", "As", "W", "W", "W", "W", "Hf", "Hf", "Hf", "Hf", "W", "W", "W", "W", "Hf", "Hf", "Hf", "W", "Hf", "W", "W", "W", "W", "W", "W", "W", "W", "W", "Hf", "Hf", "Hf", "Hf", "W", "W", "W", "W", "W", "W"], "cartesian_positions_angstrom": [[0.662, 8.109, -18.754], [0.138, 5.144, -18.755], [-1.945, 6.632, -18.722], [2.215, 3.65, -18.685], [-0.394, 2.178, -18.708], [-4.546, 5.118, -18.669], [-4.027, 8.084, -18.65], [-3.464, 11.069, -18.64], [2.272, 5.874, -17.361], [-1.927, 4.419, -17.308], [-1.964, 8.874, -17.236], [-6.107, 7.316, -17.182], [-0.372, 6.683, -16.201], [0.631, 3.661, -16.074], [-3.479, 6.523, -15.999], [-1.934, 2.216, -15.942], [-4.509, 9.606, -15.966], [-3.99, 3.578, -15.848], [0.142, 0.693, -15.746], [-6.025, 5.145, -15.682], [1.811, 5.704, -14.757], [-2.136, 8.387, -14.166], [-5.795, 7.762, -14.113], [-1.224, 5.131, -13.833], [-0.439, 2.537, -13.791], [-3.592, 10.805, -13.686], [-3.99, 4.863, -13.566], [1.009, 8.096, -13.393], [-2.035, 7.568, -11.47], [-4.013, 11.814, -11.438], [-6.148, 7.346, -11.496], [-0.25, 5.846, -11.302], [-4.062, 6.073, -11.337], [2.003, 6.902, -11.273], [-0.101, 4.451, -9.297], [-4.06, 4.603, -9.342], [-4.116, 10.53, -9.328], [-6.199, 8.955, -9.416], [-2.131, 2.816, -9.362], [-2.037, 8.994, -9.301], [-0.03, 5.874, -7.268], [-4.134, 5.938, -7.262], [-4.14, 11.846, -7.253], [-6.214, 7.304, -7.33], [-2.057, 7.288, -7.294], [2.048, 7.21, -7.234], [-4.156, 4.554, -5.194], [-4.156, 10.455, -5.194], [0.0, 4.554, -5.194], [-2.078, 8.852, -5.194], [2.078, 2.951, -5.194], [-2.078, 2.951, -5.194], [-4.156, 5.901, -3.117], [-2.078, 7.249, -3.117], [4.156, 5.901, -3.117], [-6.233, 7.249, -3.117], [0.0, 5.901, -3.117], [2.078, 7.249, -3.117], [-4.156, 4.554, -1.039], [-4.156, 10.455, -1.039], [0.0, 4.554, -1.039], [-2.078, 8.852, -1.039], [2.078, 2.951, -1.039], [-2.078, 2.951, -1.039], [-4.156, 5.901, 1.039], [-2.078, 7.249, 1.039], [4.156, 5.901, 1.039], [-6.233, 7.249, 1.039], [0.0, 5.901, 1.039], [2.078, 7.249, 1.039], [-4.156, 4.554, 3.117], [-4.156, 10.455, 3.117], [0.0, 4.554, 3.117], [-2.078, 8.852, 3.117], [-6.233, 8.852, 3.117], [-2.078, 2.951, 3.117], [-4.156, 5.901, 5.194], [-2.078, 7.249, 5.194], [4.156, 5.901, 5.194], [-6.233, 7.249, 5.194], [0.0, 5.901, 5.194], [2.078, 7.249, 5.194], [-4.147, 10.314, 7.12], [-4.084, 4.569, 7.31], [-1.988, 8.873, 7.181], [-0.008, 4.663, 7.378], [-6.313, 8.883, 7.259], [-2.009, 2.92, 7.332], [-4.032, 11.624, 9.141], [-4.114, 6.0, 9.361], [-6.304, 7.197, 9.286], [-2.061, 7.401, 9.319], [0.067, 6.115, 9.472], [2.31, 7.192, 9.422], [-2.758, 9.493, 10.76], [-0.143, 2.372, 11.267], [-0.459, 5.104, 11.658], [-4.057, 4.969, 11.659], [-4.952, 8.342, 11.861], [-6.449, 6.136, 12.082], [2.24, 4.839, 12.851], [-1.947, 7.707, 12.901], [-2.435, 2.612, 12.918], [-2.229, 5.236, 13.651], [-4.261, 6.732, 13.854], [-0.157, 3.755, 13.914], [-6.393, 8.26, 13.952], [-4.779, 3.8, 14.089], [-3.739, 9.665, 14.118], [0.342, 6.642, 14.125], [-0.613, 0.89, 14.158], [-6.353, 6.008, 15.286], [-2.243, 7.41, 15.435], [-2.193, 3.098, 15.45], [1.952, 4.515, 15.433], [-3.761, 5.272, 16.785], [-4.808, 8.178, 16.79], [-0.64, 5.225, 16.805], [-2.191, 9.684, 16.773], [0.414, 2.318, 16.818], [-0.126, 8.197, 16.8], [-4.257, 11.165, 16.796], [1.966, 6.732, 16.824], [1.968, 4.515, 18.224], [-2.195, 7.462, 18.2], [-2.189, 3.034, 18.22], [-6.352, 5.985, 18.195], [-0.104, 3.779, 19.623], [-4.275, 6.728, 19.603], [-0.624, 0.814, 19.636], [-4.796, 3.78, 19.599], [-3.749, 9.684, 19.626], [0.411, 6.722, 19.618], [-2.194, 5.252, 19.608], [-6.347, 8.198, 19.627], [-2.179, 3.024, 21.005], [-6.36, 5.994, 21.04], [-2.191, 7.469, 20.998], [1.969, 4.502, 21.064]]}}], "notes_on_the_results": {"notes": ["in cell 1 the two interfaces together are rich in the semiconductor's anions, as the search could choose among a face's endings and add atoms; a real contact with fewer to draw on could have another barrier", "the search could add or remove atoms at the chemical potentials given, as if from a reservoir, and the interface energy includes what that gained; had the two crystals been their only source, with pure elements left over or the alloy's proportions shifted, the same cells would give 1.09 J/m², or less if those elements reacted in turn"]}, "run_times": ["structure search with the learned potential PET-MAD (139 atoms): 530 s on 16 vCPUs (AMD EPYC).", "r²SCAN relaxation in our DFT code (139 atoms): 288 s on 16 vCPUs (AMD EPYC).", "r²SCAN single point in our DFT code (139 atoms): 563 s on 60 vCPUs (AMD EPYC)."]}